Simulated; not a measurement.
{"formula": "RhPd2Pt2", "space_group": "C2/m", "property": "Bader charges", "method": {"name": "r²SCAN, with Bader's analysis of the density", "program": "our DFT code", "known_error": "In our tests on over 100 crystals, our DFT code's and VASP's mean charges of an element differed by 0.01 e in the median, and by about 0.3 e at most, in perchlorates, where our DFT code's match a calculation with all the electrons."}, "notes": ["A Bader charge is not an oxidation state: in a salt it's usually smaller, and in an alloy it also counts how the atoms share the space.", "Our own script averages the atoms' charges, and gives any maximum of the density on a bond between two like atoms of a non-metal or metalloid to those atoms.", "Electrons between the atoms, as in an electride, count as an atom's unless the density has a maximum there.", "The values leave out spin–orbit coupling.", "The remaining notes are on the crystal's structure and ground state.", "The magnetic orders were compared without spin–orbit coupling, which is strong on Rh, and can change which is lowest.", "r²SCAN can give a metal moments that are too large, or that the real one lacks, and can choose the wrong order."], "values": {"mean_charges_e": {"Rh": 0.23, "Pd": 0.07, "Pt": -0.18}, "mean_basin_volumes_Å3": {"Rh": 14.0, "Pd": 14.0, "Pt": 16.2}}, "structure": {"cell": {"a": 8.748, "b": 3.9, "c": 6.182, "beta": 135.04}, "sites": [["Rh", "2a", 0, 0, 0], ["Pd", "4i", 0.3988, 0, 0.5989], ["Pt", "4i", 0.2021, 0, 0.8038]], "relaxed_in": "r²SCAN", "starting_structure": "a calculated one from the Alexandria database"}, "ground_state": {"method": "r²SCAN", "program": "our DFT code", "energy_above_hull_meV_per_atom": 28, "magnetic_order": "ferromagnetic"}, "run_times": {"this_property": ["Our DFT code, r²SCAN single point with Bader charges (5 atoms, 1,296 k-points, spin-polarised): 24 s on 16 vCPUs (AMD EPYC)."]}}